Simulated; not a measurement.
{"material": "ScB₁₂ on 4H-SiC(000-1)", "family": "contacts to silicon carbide", "design": {"semiconductor": "4H-SiC", "face": "(000-1)", "contact": "ScB12"}, "name": "ScB₁₂ on 4H-SiC(000-1)", "semiconductor": "4H-SiC", "semiconductor_face": "(000-1)", "contact": "ScB12", "contact_structure": "relaxed from COD 1511397", "contact_space_group": "Fm-3m", "spin": "none, so any magnetic order is left out", "terminating_element": null, "segregated_element": null, "method": "Periodic cells of alternating semiconductor and contact, each with two interfaces and its own orientation of the contact, which takes the strain. The learned potential PET-MAD chose each cell's endings and arrangement. Our DFT code then relaxed all but the semiconductor's middle in r²SCAN (PAW, 480 eV). A barrier joins r²SCAN's Fermi level to the bulk's HSE06 band edges through the electrostatic potential in that middle, with spin–orbit coupling in the valence edge. It is the named face's, and the interface energy is the mean of that face's and the opposite one's. The interface energy is against the bulk semiconductor and the strained contact, whose strain energy is the learned potential's, at the chemical potentials given, which are in the middle of any range that is left free, and against the pure element for any added atoms. That with no reservoir has each cell at the potentials that favour it least, of those that the two crystals allow. A relaxation has settled once its forces are under 0.12 eV/Å and the next step promises under 0.03 eV, or once they are under 0.35 eV/Å and two steps have gained under 0.03 eV.", "check_against_measurements": {"summary": "This method failed its comparison with measurements on such contacts. Against 8 published barriers of cleanly laid or reacted contacts on bare 6H-SiC, it was 0.39 eV off (root mean square), and 0.18 eV too high on average. Seven more, on oxygen-covered 3C-SiC, were 0.71 eV too low. Over all 15, the difference between two contacts was 0.51 eV off, which is worse than the 0.41 eV of predicting none, and had the right sign in only 12 of 23 pairs that differ by 0.2 eV or more. Most compounds, and interface energies, are unchecked. The calculated gaps are 0.11 to 0.14 eV under the measured ones in Hara's thesis (Kyoto University). So these values are this method's, and aren't known to be a real contact's.", "properties": {}}, "notes": ["with one cell, the barrier is that of the arrangement found, and another search could give a different one", "on this polar face the barrier is rough, as the potential's slope in the semiconductor's middle is followed in a straight line to the face", "every interface is clean and at 0 K; the search lets the outer 3 to 4 Å of each crystal mix, which for a reactive metal can take up most or all of the contact, as that may be only 11 Å thick", "the search is short and can miss the lowest arrangement, and the barriers have no image lowering or band bending", "the k-mesh is shifted to leave out the zone's centre, so states at a band's very edge aren't sampled; a negative barrier means that the Fermi level lies in the band, and its size is rough", "VASP supplied the band edges' small steps from the k-mesh to the true extrema, and the spin–orbit shift", "the search could add or remove outer atoms, so the element that meets the contact needn't be the one that usually ends this face"], "electron_barrier_eV": 2.02, "hole_barrier_eV": 1.12, "hse06_band_gap_eV": 3.14, "interface_energy_J_per_m2": 1.42, "interface_energy_with_no_reservoir_J_per_m2": 1.79, "values_are": "means over the cells", "cells_without_a_result": 0, "barrier_standard_error_eV": 0.27, "barrier_standard_error_is": "from the 0.27 eV by which such a contact's cells usually scatter", "chemical_potentials_against_the_elements_eV": {"Si": -0.36, "C": -0.36, "Sc": -1.49, "B": -0.12}, "cells": [{"contact_face": "(111)", "contact_strains_percent": [1.8, 1.8], "area_angstrom2": 24.6, "formula": "C27B39Sc4Si27", "electron_barrier_eV": 2.02, "hole_barrier_eV": 1.12, "interface_energy_J_per_m2": 1.42, "rough_electron_barrier_at_the_opposite_face_eV": 0.75, "k_mesh": [6, 6, 1], "largest_force_eV_per_angstrom": 0.119, "relaxation_settled": true, "thickest_mixed_layer_angstrom": 0.0, "contact_atoms": 43, "contact_atoms_over_3.6_angstrom_from_the_semiconductors": 29, "structure_from_the_learned_potential": {"lattice_angstrom": [[4.614, 2.664, 0.0], [-4.614, 2.664, 0.0], [-1.537, 0.875, 37.077]], "species": ["B", "B", "B", "B", "B", "B", "B", "B", "B", "Sc", "Si", "Si", "Si", "C", "C", "C", "Si", "Si", "Si", "C", "C", "C", "Si", "Si", "Si", "C", "C", "C", "Si", "Si", "Si", "C", "C", "C", "Si", "Si", "Si", "C", "C", "C", "Si", "Si", "Si", "C", "C", "C", "Si", "Si", "Si", "C", "C", "C", "Si", "Si", "Si", "C", "C", "C", "Si", "Si", "Si", "C", "C", "C", "B", "B", "B", "Sc", "B", "B", "B", "B", "B", "B", "B", "B", "B", "B", "B", "B", "Sc", "B", "B", "B", "B", "B", "B", "B", "B", "B", "B", "B", "B", "Sc", "B", "B", "B"], "cartesian_positions_angstrom": [[1.625, 2.616, -13.904], [0.008, 0.104, -13.91], [-1.486, 4.411, -13.892], [-1.621, 2.622, -13.903], [0.01, 1.84, -13.89], [1.489, 4.419, -13.886], [0.756, 2.845, -12.423], [0.242, 4.564, -12.427], [-0.989, 3.261, -12.424], [3.082, 3.559, -12.265], [1.414, 2.624, -10.404], [-1.509, 2.798, -10.403], [0.104, 5.243, -10.405], [-1.536, 0.89, -9.928], [-3.073, 3.554, -9.74], [0.003, 3.555, -9.652], [-1.538, 0.891, -7.933], [-3.075, 3.554, -7.854], [0.002, 3.554, -7.812], [3.069, 1.795, -7.258], [-3.057, 1.776, -7.256], [-0.011, 1.763, -7.257], [-0.007, 1.769, -5.352], [1.549, 4.44, -5.351], [-1.542, 4.452, -5.352], [1.538, 0.89, -4.728], [-1.538, 0.889, -4.716], [-0.001, 3.553, -4.735], [1.538, 0.888, -2.832], [-1.538, 0.888, -2.832], [0.0, 3.552, -2.832], [-1.538, 2.664, -2.209], [0.0, 0.0, -2.209], [1.538, 2.664, -2.209], [-1.538, 2.664, -0.315], [0.0, 0.0, -0.315], [1.538, 2.664, -0.315], [1.538, 0.888, 0.315], [-1.538, 0.888, 0.315], [0.0, 3.552, 0.315], [1.538, 0.888, 2.203], [-1.538, 0.888, 2.203], [0.0, 3.552, 2.203], [0.0, 1.776, 2.826], [1.538, 4.44, 2.826], [-1.538, 4.44, 2.826], [-0.0, 1.774, 4.724], [1.537, 4.438, 4.724], [-1.538, 4.438, 4.722], [1.539, 0.886, 5.353], [-1.539, 0.885, 5.353], [-0.002, 3.551, 5.354], [1.54, 0.887, 7.247], [3.075, 3.546, 7.247], [-0.003, 3.551, 7.247], [1.527, 2.665, 7.869], [0.007, 0.004, 7.868], [-1.536, 2.651, 7.87], [1.515, 2.659, 9.772], [0.011, 0.016, 9.772], [-1.526, 2.64, 9.772], [-0.017, 3.575, 10.408], [-3.044, 3.549, 10.405], [3.061, 3.518, 10.408], [2.081, 1.412, 11.859], [-0.737, 3.756, 11.86], [3.255, 2.805, 11.86], [1.536, 4.424, 12.685], [-0.37, 2.757, 13.204], [1.038, 1.589, 13.206], [-0.682, 0.955, 13.209], [-1.519, 2.627, 14.624], [0.004, 5.345, 14.627], [-3.015, 3.492, 14.676], [1.506, 2.638, 14.638], [0.001, 3.617, 14.681], [3.005, 3.502, 14.689], [0.565, 0.901, 16.102], [-1.036, 1.713, 16.109], [0.46, 2.693, 16.114], [-1.538, 4.421, 16.775], [-3.542, 2.69, 17.464], [-2.04, 1.712, 17.48], [0.961, 3.566, 17.485], [3.142, 3.483, 18.894], [0.024, 5.285, 18.922], [-3.061, 3.593, 18.895], [1.55, 2.654, 18.929], [-1.537, 2.609, 18.969], [-0.046, 3.475, 18.935], [2.177, 3.605, 20.352], [0.513, 4.307, 20.369], [-2.675, 2.724, 20.367], [0.01, 1.756, 21.042], [2.699, 2.727, 21.721], [-0.511, 4.285, 21.731], [-2.175, 3.625, 21.728]]}, "structure_relaxed_in_r2scan": {"lattice_angstrom": [[4.614, 2.664, 0.0], [-4.614, 2.664, 0.0], [-1.522, 0.867, 37.088]], "species": ["B", "B", "B", "B", "B", "B", "B", "B", "B", "Sc", "Si", "Si", "Si", "C", "C", "C", "Si", "Si", "Si", "C", "C", "C", "Si", "Si", "Si", "C", "C", "C", "Si", "Si", "Si", "C", "C", "C", "Si", "Si", "Si", "C", "C", "C", "Si", "Si", "Si", "C", "C", "C", "Si", "Si", "Si", "C", "C", "C", "Si", "Si", "Si", "C", "C", "C", "Si", "Si", "Si", "C", "C", "C", "B", "B", "B", "Sc", "B", "B", "B", "B", "B", "B", "B", "B", "B", "B", "B", "B", "Sc", "B", "B", "B", "B", "B", "B", "B", "B", "B", "B", "B", "B", "Sc", "B", "B", "B"], "cartesian_positions_angstrom": [[1.607, 2.617, -13.925], [-0.002, 0.09, -13.913], [-1.508, 4.412, -13.916], [-1.619, 2.623, -13.905], [0.001, 1.826, -13.889], [1.49, 4.423, -13.883], [0.756, 2.851, -12.427], [0.244, 4.558, -12.419], [-0.983, 3.26, -12.421], [3.075, 3.551, -12.271], [1.407, 2.616, -10.416], [-1.506, 2.808, -10.416], [0.116, 5.234, -10.416], [-1.534, 0.89, -9.92], [-3.071, 3.552, -9.737], [0.005, 3.552, -9.646], [-1.536, 0.889, -7.934], [-3.074, 3.553, -7.859], [0.002, 3.553, -7.818], [3.071, 1.792, -7.251], [-3.057, 1.775, -7.251], [-0.009, 1.764, -7.252], [-0.007, 1.768, -5.353], [1.549, 4.439, -5.352], [-1.542, 4.451, -5.352], [1.537, 0.89, -4.728], [-1.538, 0.889, -4.715], [-0.0, 3.553, -4.735], [1.538, 0.888, -2.832], [-1.538, 0.888, -2.832], [0.0, 3.552, -2.832], [-1.538, 2.664, -2.209], [0.0, 0.0, -2.209], [1.538, 2.664, -2.209], [-1.538, 2.664, -0.315], [0.0, 0.0, -0.315], [1.538, 2.664, -0.315], [1.538, 0.888, 0.315], [-1.538, 0.888, 0.315], [0.0, 3.552, 0.315], [1.538, 0.888, 2.203], [-1.538, 0.888, 2.203], [0.0, 3.552, 2.203], [0.0, 1.776, 2.826], [1.538, 4.44, 2.826], [-1.538, 4.44, 2.826], [-0.001, 1.775, 4.727], [1.536, 4.438, 4.727], [-1.539, 4.439, 4.723], [1.54, 0.888, 5.348], [-1.539, 0.885, 5.348], [-0.004, 3.552, 5.348], [1.538, 0.888, 7.244], [3.074, 3.549, 7.244], [-0.004, 3.551, 7.244], [1.526, 2.666, 7.858], [0.006, 0.005, 7.858], [-1.538, 2.652, 7.858], [1.514, 2.661, 9.763], [0.008, 0.017, 9.762], [-1.529, 2.642, 9.763], [-0.025, 3.575, 10.397], [-3.045, 3.555, 10.395], [3.062, 3.516, 10.398], [2.074, 1.403, 11.875], [-0.725, 3.757, 11.876], [3.244, 2.816, 11.878], [1.536, 4.438, 12.719], [-0.39, 2.754, 13.205], [1.046, 1.616, 13.204], [-0.662, 0.939, 13.21], [-1.516, 2.628, 14.642], [0.009, 5.347, 14.65], [-3.013, 3.497, 14.677], [1.51, 2.642, 14.658], [0.007, 3.615, 14.686], [3.012, 3.504, 14.693], [0.585, 0.917, 16.114], [-1.03, 1.702, 16.119], [0.45, 2.703, 16.125], [-1.536, 4.422, 16.76], [-3.523, 2.698, 17.479], [-2.037, 1.708, 17.48], [0.961, 3.571, 17.495], [3.118, 3.488, 18.904], [-0.007, 5.285, 18.896], [-3.083, 3.576, 18.94], [1.537, 2.636, 18.933], [-1.535, 2.63, 18.944], [-0.039, 3.49, 18.949], [2.123, 3.562, 20.363], [0.506, 4.383, 20.37], [-2.597, 2.693, 20.384], [0.01, 1.759, 21.126], [2.642, 2.703, 21.718], [-0.492, 4.36, 21.723], [-2.112, 3.576, 21.735]]}}], "notes_on_the_results": {"notes": ["the search could add or remove atoms at the chemical potentials given, as if from a reservoir, and the interface energy includes what that gained; had the two crystals been their only source, with pure elements left over, the same cells would give 1.79 J/m², or less if those elements reacted in turn"]}, "run_times": ["structure search with the learned potential PET-MAD (97 atoms): 544 s on 16 vCPUs (AMD EPYC).", "r²SCAN relaxation in our DFT code (97 atoms): 294 s on 16 vCPUs (AMD EPYC).", "r²SCAN single point in our DFT code (97 atoms): 224 s on 16 vCPUs (AMD EPYC)."]}